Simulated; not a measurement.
{"formula": "KCu2VSe4", "space_group": "Ama2", "property": "electric field gradients and quadrupole couplings", "method": {"name": "r²SCAN", "program": "dft", "known_error": "In our tests on 74 crystals, 83 quadrupole couplings of various elements lay typically 10% from the measured ones, and within 25% four times in five, though small ones can be far off."}, "notes": ["The gradients are for atoms at rest. Vzz is the tensor's principal value of largest size. A coupling is the size of eQVzz/h, for the isotope's tabulated quadrupole moment Q (Stone, IAEA, INDC(NDS)-0833, 2021). A site's number counts its element's sites in the structure's order.", "The remaining notes are on the crystal's structure and ground state.", "r²SCAN puts Cu's and Ag's filled d levels too high, so such a compound's gap is typically 0.6 to 1.1 eV too narrow, and can close."], "caution": "Some of these results are doubtful; see the notes after them.", "structure": {"cell": {"a": 7.625, "b": 18.706, "c": 5.566}, "sites": [["K", "4b", 0.25, 0.1846, 0], ["Cu", "4a", 0, 0, 0.2528], ["Cu", "4b", 0.25, 0.3921, 0.2358], ["V", "4b", 0.25, 0.3921, 0.7364], ["Se", "4b", 0.25, 0.2918, 0.5017], ["Se", "4b", 0.25, 0.4951, 0.4926], ["Se", "8c", -0.0007, 0.1092, 0.4746]], "relaxed_in": "r²SCAN", "starting_structure": "a measured one from the Crystallography Open Database"}, "values": {"sites": {"K": {"Vzz_1e21_V_per_m2": -0.64, "asymmetry": 0.11, "isotope": "39K", "quadrupole_coupling_size_MHz": 0.928, "highest_NQR_line_MHz": 0.465}, "Cu1": {"Vzz_1e21_V_per_m2": -1.44, "asymmetry": 0.99, "isotope": "63Cu", "quadrupole_coupling_size_MHz": 7.67, "highest_NQR_line_MHz": 4.42}, "Cu2": {"Vzz_1e21_V_per_m2": -1.48, "asymmetry": 0.28, "Vzz_axis": "at 40° to its shortest bond (to Se)", "isotope": "63Cu", "quadrupole_coupling_size_MHz": 7.88, "highest_NQR_line_MHz": 3.99}, "V": {"Vzz_1e21_V_per_m2": -0.69, "asymmetry": 0.3, "isotope": "51V", "quadrupole_coupling_size_MHz": 0.867, "highest_NQR_line_MHz": 0.184}, "Se1": {"Vzz_1e21_V_per_m2": 7.92, "asymmetry": 0.66}, "Se2": {"Vzz_1e21_V_per_m2": 1.76, "asymmetry": 0.56}, "Se3": {"Vzz_1e21_V_per_m2": 7.26, "asymmetry": 0.72}}}, "ground_state": {"method": "r²SCAN", "program": "dft", "energy_above_hull_meV_per_atom": 0, "magnetic_order": "none"}, "notes_on_the_results": {"notes": ["By Löwdin's projections, Cu1's d orbitals hold 9.72 electrons, and dxy + dx²−y² − (dxz + dyz)/2 − dz² is +0.02, with z along the axis of Vzz; Cu2's d orbitals hold 9.72 electrons, and dxy + dx²−y² − (dxz + dyz)/2 − dz² is +0.02, with z along the axis of Vzz. These counts move charge from anions to cations, so they compare only between sites with like neighbours, and to about 0.03 electron. A positive imbalance makes Vzz more positive, but uneven p orbitals, which aren't counted, often outweigh it.", "Where the asymmetry is near 1, Vzz's sign and axis say little."]}, "run_times": {"this_property": ["r²SCAN single point with electric field gradients (16 atoms, 120 k-points): 73 s on 4 vCPUs (AMD EPYC).", "r²SCAN single point (16 atoms, 120 k-points): 77 s on 4 vCPUs (AMD EPYC).", "Together these used 10 vCPU-minutes."]}}